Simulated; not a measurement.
{"formula": "BaCuSeF", "space_group": "P4/nmm", "property": "relaxed structure and ground state", "method": {"name": "r²SCANh", "program": "dft", "in_general": "The crystal is relaxed with density functional theory in a plane-wave PAW code, using r²SCANh, a hybrid of r²SCAN with a tenth of exact exchange, with spin. DFT starts from a learned potential's guess (PET-MAD or PET-OMat) where that lies near the starting structure, and from the starting structure too where the guess goes far. A few collinear magnetic orders are tried wherever a moment survives, and the relaxation keeps the starting symmetry unless such an order lowers it. All this is at 0 K, for perfectly ordered crystals, without zero-point energy, spin–orbit coupling, a Hubbard U or long-range dispersion forces. Here r²SCAN relaxes each crystal first and searches its magnetic orders. r²SCANh then relaxes it again on a coarser k-mesh, and its energy is corrected to the usual mesh by the change that r²SCAN shows between the two. That leaves an error of about 2 meV per atom in an insulator, and up to 20 in a metal. Where both functionals give a crystal no moments and a gap of over 0.15 eV, and r²SCAN shows that the coarser mesh displaces its structure, that is corrected in the same way."}, "values": {"volume_Å3_per_atom": 20.43, "density_g_per_cm3": 6.07, "formation_energy_eV_per_atom": -2.319, "band_gap_eV": 2.44, "least_direct_gap_eV": 2.44, "magnetic_order": "none"}, "structure": {"origin_choice": 2, "cell": {"a": 4.223, "c": 9.165}, "sites": [["Ba", "2c", 0.25, 0.25, 0.3294], ["Cu", "2a", 0.75, 0.25, 0], ["Se", "2c", 0.25, 0.25, 0.8477], ["F", "2b", 0.75, 0.25, 0.5]], "relaxed_in": "r²SCANh", "starting_structure": "a calculated one from the Materials Project", "before_relaxation": {"space_group": "P4/nmm", "origin_choice": 2, "cell": {"a": 4.264, "c": 9.247}, "sites": [["Ba", "2c", 0.25, 0.25, 0.3276], ["Cu", "2a", 0.75, 0.25, 0], ["Se", "2c", 0.25, 0.25, 0.8488], ["F", "2b", 0.75, 0.25, 0.5]]}}, "notes_on_the_results": {"notes": ["Relaxed BaCuSeF: space group P4/nmm, 8 atoms in the primitive cell, 20.43 Å³ per atom, 6.07 g/cm³", "Neighbours: Ba has 4 F at 2.63 Å and 4 Se at 3.40 Å [BaF₄Se₄ square antiprism]. Cu has 4 Se at 2.53 Å and 4 Cu at 2.99 Å [CuSe₄ tetrahedron]. Se has 4 Cu at 2.53 Å and 4 Ba at 3.40 Å. F has 4 Ba at 2.63 Å. The shortest Ba–Cu distance is 3.68 Å.", "Formation energy: −2.319 eV per atom, from bcc Ba (space group Im-3m), fcc Cu (space group Fm-3m), trigonal Se (space group P3_121) and F₂ molecules.", "Magnetism: no moments.", "r²SCAN had relaxed the crystal to 20.43 Å³ per atom.", "Band gap (r²SCANh): 2.44 eV, direct, at Γ. On this structure r²SCAN's gap is 1.74 eV, and direct."]}, "run_times": {"this_calculation": ["r²SCAN single point, 4 runs (8 atoms): from 4 s (36 k-points) to 14 s (64 k-points, spin-polarised) on 4 vCPUs (AMD EPYC), summing to 36 s.", "r²SCAN relaxation (8 atoms, 64 k-points, 4 steps): 8 s on 4 vCPUs (AMD EPYC).", "r²SCANh relaxation (8 atoms, 36 k-points, 3 steps): 23 s on 16 vCPUs (AMD EPYC).", "r²SCAN single point with band energies, 2 runs (8 atoms, 64 k-points): 4 s (bands at 3 k-points) and 8 s (bands at 58 k-points) on 4 vCPUs (AMD EPYC).", "r²SCANh single point (8 atoms, 64 k-points): 9 s on 16 vCPUs (AMD EPYC).", "Together these used 12 vCPU-minutes."]}}